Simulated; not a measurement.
{"property": "capture of carriers at a defect's level", "host": "β-Si₃N₄", "formula": "Si3N4", "space_group": "P6_3/m", "defect": "Ag on a site of Si", "symbol": "Ag_Si", "level": "(-2/-3)", "series": ["Capture at the levels of Ag_Si in β-Si₃N₄", "Capture at the (-2/-3) level of Ag_Si in β-Si₃N₄, alone and with a neighbouring defect", "Capture at the (-2/-3) level of defects on a site of Si in β-Si₃N₄", "Capture at the (-2/-3) level of Ag on a cation's site, in several hosts"], "method": "Every value is calculated by DFT, and not measured, in our plane-wave PAW DFT code. Each is under its method's name: the screened hybrid HSE06; DD-r²SCAN, which is r²SCAN with a share of 1/ε∞ = 0.248 of unscreened exact exchange; the middle-range hybrid HISS; or plain r²SCAN, whose gap is too narrow. The cell has 168 sites, on r²SCAN's lattice, with one mean-value k-point and smooth cutoffs centred on 480 eV (HSE06 and HISS) and 510 eV (DD-r²SCAN and r²SCAN). Each charge's start came from a search of many sites, shapes and spins in r²SCAN and HSE06. HSE06 relaxed those starts. To find two states that a downhill path joins, one charge's structure is then given the other charge and relaxed. Each method relaxed both states at those spins, and followed each along the line through the minima, with closed shells kept unpolarised. Lower electronic states were searched for at both minima's structures, and not at the other points. The points take a looser SCF tolerance than the default, which moved a test's energy by under 0.2 meV. Where the carrier leaves its orbital on the defect, the difference of the two curves is extended as a straight line. Levels have Kumagai and Oba's correction (Phys. Rev. B 89, 195205), and count from that method's own band edges. The ions beyond the cell are added, as a second vibration that a point charge displaces, to the relaxation energies, Huang–Rhys factors, light, barriers and cross-sections. Cross-sections follow Alkauskas, Yan and Van de Walle (Phys. Rev. B 90, 075202), on each method's anharmonic curves. All take HSE06's electron–phonon coupling with the bands within 26 meV of the edge, uncorrected for the cell's charge, and a point charge's Sommerfeld factor at HSE06's harmonic mean mass. That analysis is by our own code. There is no spin–orbit coupling, dispersion term, vibrational entropy or narrowing of the gap by vibrations.", "lab_check": {"result": "This kind missed most of the marks that were set before it was compared with measurements. Only its levels passed. The figures are HSE06's, mostly for Si, Ge and GaN, and no gate oxide or silicon nitride was checked.", "levels": "Passed in HSE06 and DD-r²SCAN, and missed in the other two. 55 of 57 were found, and missed by 0.13 eV on average (10% of the gap), and by up to 0.67. DD-r²SCAN's missed by 0.13, HISS's by 0.18 and r²SCAN's by 0.28. Differences within a host missed by 0.14 eV, which is 90% of their mean size, though those over 0.2 eV had the right sign in 93% of pairs. The only three in oxides (Ga₂O₃ and ZnO) were all about 0.4 eV too shallow (34 to 71% of their depth). HSE06's gaps of GaN and AlN are 8% too narrow, and the other hybrids' 5 to 16% too wide. Oxides' gaps may be further off.", "relaxation_energies": "Missed. 20 were too large by 0.17 eV on average (53% of the measured mean), as an offset and not a factor, and the other hybrids' were larger still. In GaN about 0.07 eV of that comes from how the measured ones are defined. Changes within a host were good to 28%, and those over 0.1 eV had the right sign in 96% of pairs. Ten phonon energies were 37% too low, largely as they leave out the ions beyond the cell.", "light": "Missed. All 16 energies were too low, by 0.45 eV on average (17%; DD-r²SCAN's missed by 12% and HISS's by 11%) and by up to 1.3 in ZnO, though changes over 0.2 eV within a host all had the right sign. Ten widths in GaN were within 11% on average, but their order was unreliable.", "cross_sections": "Missed badly. 30 of 44 got a value. The 16 that release under three times their relaxation energy were off by a median factor of 10, and by up to 10⁵. The other 14 were off by a median factor of about 6,000, and by up to 10¹⁰ or more, nearly all too low, as were all 7 at attractive centres.", "barriers": "Missed. The cross-sections' own had a value for only 11, which missed by 0.02 eV on average, or as much as their size. Of the 16 classical barriers on the curves, 8 were under 0.1 eV, and the rest were 0.12 to 2.3 eV. So a high barrier or a small cross-section here doesn't show that the real capture is slow."}, "known_error": "A random sample, of 69 levels of 25 defects, was repeated in HSE06 in a cell about twice as large, at one k-point. In gaps over 2 eV the levels moved by 0.3% of the gap on average, the relaxation energies by 1.5% of their mean and the barriers by 5% of theirs. In narrower gaps those were 1.3%, 7% and 27%, the last mostly in a few cases. Cross-sections typically moved under twofold, but at worst by over 10⁵ (in Ge). By the later, fuller set of those repeats, about one in nine distances between the minima, and one in seven Huang–Rhys factors, moved by 10% or more. Searching 26 crossings in all coordinates changed their barriers by about 20% of their mean, and lowered 5 by over 0.1 eV. In a small cell, VASP's HSE06 repeated 172 sums of the two relaxation energies to 0.3% of their mean in the wider gaps, and to 0.5% in the narrower. In one more it ended in another electronic state, and was 55% higher. A barrier that rests on an extended curve is rough. Searching 47 defects again, with three times the random moves, found a state that was over 0.1 eV lower at 5 of their 154 stable charges (3%), all in oxides.", "definitions": "Q is the mass-weighted distance along the straight line from the higher charge's minimum (x = 0) to the lower's (x = 1). A charge's relaxation energy is its energy at the other's structure above its own minimum. Its phonon energy is from the cell's curvature along Q about that minimum, and its Huang–Rhys factor counts the phonons in its relaxation. A barrier on the curves is the least classical energy at which the two states meet, with the carrier at its band's edge. Tunnelling or a crossing off the line can make a real activation energy far lower, and a repulsive centre's field adds to it. Marcus's is (released − λ)²/4λ, for the mean relaxation energy λ, where the two are within twofold. A capture is inverted if it releases more than the final charge's relaxation energy. Light's energies are vertical ones, between the level and that band's edge. They're given where they lie in the gap and both charges keep the carrier on the defect, and don't show that it glows. A width is at half height, for a Gaussian. It takes one vibration along the line for all those in the cell, and so is narrower than they would give wherever soft and stiff ones both take part. A cross-section is for direct capture by many phonons alone, into one final structure, and is the coefficient over √(3kT/m), with the density-of-states mass. It leaves out capture through excited or hydrogen-like states, other vibrations, Auger capture and light, so a real one can be far larger. The carrier is taken to be in its band, though many oxides trap holes by themselves. A host's atom between the sites, with an empty site beside it, has sometimes just swung aside by about 1 Å, with its bonds whole. A small v is a vacancy.", "band_gap_eV": {"HSE06": 5.77, "DD-r²SCAN": 6.95, "HISS": 6.62, "r²SCAN": 4.99}, "level_above_valence_band_eV": {"HSE06": 3.21, "DD-r²SCAN": 3.73, "HISS": 3.64, "r²SCAN": 2.72}, "distance_between_the_minima_u½Å": {"HSE06": 1.9, "DD-r²SCAN": 1.56, "HISS": 1.34, "r²SCAN": 2.51}, "longest_move_of_an_atom_Å": {"HSE06": 0.17, "DD-r²SCAN": 0.13, "HISS": 0.11, "r²SCAN": 0.22}, "part_of_each_relaxation_energy_from_ions_beyond_the_cell_eV": 0.21, "states": [{"charge": -2, "net_spin_μB": 1, "structure_in_HSE06": "One Ag lies on a 4-fold site of Si, with 4 N at 2.04 to 2.09 Å.", "relaxation_energy_eV": {"HSE06": 0.68, "DD-r²SCAN": 0.69, "HISS": 0.71, "r²SCAN": 0.66}, "phonon_energy_meV": {"HSE06": 35, "DD-r²SCAN": 42, "HISS": 50, "r²SCAN": 26}, "Huang_Rhys_factor": {"HSE06": 15.0, "DD-r²SCAN": 13.0, "HISS": 12.0, "r²SCAN": 19.0}}, {"charge": -3, "net_spin_μB": 0, "structure_in_HSE06": "One Ag lies on a 4-fold site of Si, with 4 N at 2.09 to 2.23 Å.", "relaxation_energy_eV": {"HSE06": 0.64, "DD-r²SCAN": 0.66, "HISS": 0.69, "r²SCAN": 0.6}, "phonon_energy_meV": {"HSE06": 31, "DD-r²SCAN": 39, "HISS": 46, "r²SCAN": 23}, "Huang_Rhys_factor": {"HSE06": 16.0, "DD-r²SCAN": 13.0, "HISS": 12.0, "r²SCAN": 19.0}}], "electron_capture": {"reaction": "Ag_Si(-2) + e⁻ → Ag_Si(-3)", "centre": "repulsive", "energy_released_eV": {"HSE06": 2.56, "DD-r²SCAN": 3.22, "HISS": 2.98, "r²SCAN": 2.27}, "barrier_on_the_curves_eV": {"DD-r²SCAN": "over 2.5"}, "Marcus's_barrier_eV": {"HSE06": 1.37, "DD-r²SCAN": 2.39, "HISS": 1.87, "r²SCAN": 1.07}, "emitted_light_eV": {"HSE06": 1.92, "DD-r²SCAN": 2.55, "HISS": 2.29, "r²SCAN": 1.67}, "its_width_at_0_K_eV": {"HSE06": 0.47, "DD-r²SCAN": 0.5, "HISS": 0.53, "r²SCAN": 0.44}, "absorbed_light_that_frees_the_carrier_eV": {"HSE06": 3.24, "DD-r²SCAN": 3.9, "HISS": 3.69, "r²SCAN": 2.93}, "doubts_on_the_cross_section": "In HSE06 the capture releases over three times its relaxation energy, where one vibration gives far too little, and other routes usually take over. A point charge overstates the repulsion of so heavy or weakly screened a carrier.", "direct_multiphonon_cross_section_at_300_K_cm²": {"HSE06": "under 1e-24", "DD-r²SCAN": "under 1e-24", "HISS": "under 1e-24", "r²SCAN": "under 1e-24"}, "in_HSE06": {"coupling_eV_per_u½Å": 0.0082, "coupling_taken_at": "Ag_Si(-3)", "Sommerfeld_factor_at_300_K": 1.1e-05}}, "hole_capture": {"reaction": "Ag_Si(-3) + h⁺ → Ag_Si(-2)", "centre": "attractive", "energy_released_eV": {"HSE06": 3.21, "DD-r²SCAN": 3.73, "HISS": 3.64, "r²SCAN": 2.72}, "barrier_rests_on_an_extended_curve_in": "HSE06, DD-r²SCAN, HISS and r²SCAN", "barrier_on_the_curves_eV": {"DD-r²SCAN": "over 2.5", "HISS": "over 2.5"}, "Marcus's_barrier_eV": {"HSE06": 2.46, "DD-r²SCAN": "over 2.5", "HISS": "over 2.5", "r²SCAN": 1.73}, "emitted_light_eV": {"HSE06": 2.53, "DD-r²SCAN": 3.05, "HISS": 2.94, "r²SCAN": 2.06}, "its_width_at_0_K_eV": {"HSE06": 0.48, "DD-r²SCAN": 0.5, "HISS": 0.53, "r²SCAN": 0.46}, "absorbed_light_that_frees_the_carrier_eV": {"HSE06": 3.85, "DD-r²SCAN": 4.4, "HISS": 4.33, "r²SCAN": 3.32}, "doubts_on_the_cross_section": "In HSE06 the capture releases over three times its relaxation energy, where one vibration gives far too little, and other routes usually take over. An attractive centre often captures much faster through its hydrogen-like states.", "direct_multiphonon_cross_section_at_300_K_cm²": {"HSE06": "under 1e-24", "DD-r²SCAN": "under 1e-24", "HISS": "under 1e-24", "r²SCAN": 9.7e-23}, "in_HSE06": {"coupling_eV_per_u½Å": 0.019, "coupling_taken_at": "Ag_Si(-2)", "Sommerfeld_factor_at_300_K": 62.0}}, "agreement_between_methods": {"the_level_lies": {"in the gap's upper half": "HSE06, DD-r²SCAN, HISS and r²SCAN"}, "the_lower_barrier_on_the_curves_is": {"the electron's": "HSE06, HISS and r²SCAN", "neither, within 0.05 eV or both too high": "DD-r²SCAN"}, "the_electron's_capture_is": {"inverted": "HSE06, DD-r²SCAN, HISS and r²SCAN"}, "the_hole's_capture_is": {"inverted": "HSE06, DD-r²SCAN, HISS and r²SCAN"}, "range_of_λ_among_the_hybrids_as_percent_of_its_mean": 6}, "atoms_in_HSE06": {"orbital_that_takes_the_carrier": "By Löwdin's projections at x = 0.5 and one k-point, which can make like atoms differ, it has 38% on Ag1 (mostly d), 31% on N1 (mostly p) and 8% on N2 (mostly p), and 1% on the half of the atoms that is furthest from the defect.", "bonds_and_near_distances_that_change_most_Å_from_-2_to_-3": ["N1–Ag1 2.039 → 2.228", "Si1–N1 1.667 → 1.619", "Si2–N1 1.659 → 1.616", "N2–Ag1 2.049 → 2.089", "N2–Si3 1.644 → 1.621", "Si4–N2 1.645 → 1.621"], "columns": "atom | place at x = 0, in Å from the defect's middle | move to x = 1, in Å | moments at x = 0 and 1, in μB | Bader charges likewise", "nearest_atoms": ["Ag1 | 0.00 0.00 0.00 | 0.04 0.16 0.00 | 0.43 0.00 | 0.76 0.49", "N1 | -0.32 -2.01 0.00 | 0.00 -0.02 0.00 | 0.26 0.00 | -2.01 -2.28", "N2 | -1.94 0.67 -0.01 | -0.05 0.00 0.00 | 0.08 0.00 | -2.18 -2.26", "N3 | 0.98 0.45 1.79 | 0.06 -0.04 0.05 | 0.04 0.00 | -2.23 -2.26", "N4 | 0.98 0.46 -1.79 | 0.06 -0.04 -0.04 | 0.04 0.00 | -2.23 -2.26", "Si1 | 1.12 -2.84 0.00 | -0.03 0.02 0.00 | 0.02 0.00 | 3.19 3.19", "Si3 | -2.55 1.10 1.46 | 0.00 0.00 -0.01 | 0.01 0.00 | 3.19 3.19", "Si4 | -2.55 1.10 -1.47 | 0.00 0.00 0.01 | 0.01 0.00 | 3.19 3.19"]}, "curves_in_HSE06": {"columns": "x | Q in u½Å | the cell's energy in eV above its own minimum, of Ag_Si(-2) | of Ag_Si(-3). Brackets mark a point that the curve leaves out, as one charge's electrons are changing their state there or before it, and a dash one that wasn't obtained.", "points": ["-1.93 | -3.68 | 2.644 | 4.680", "-1.48 | -2.83 | 1.435 | 3.128", "-1.02 | -1.95 | 0.629 | 1.949", "-0.53 | -1.01 | 0.156 | 1.058", "0.00 | 0.00 | 0.000 | 0.434", "0.25 | 0.48 | 0.032 | 0.241", "0.50 | 0.95 | 0.124 | 0.106", "0.75 | 1.43 | 0.271 | 0.026", "1.00 | 1.90 | 0.472 | 0.000", "1.58 | 3.00 | 1.120 | 0.136", "2.86 | 5.46 | – | 1.401", "3.54 | 6.75 | – | 2.603"]}, "host_crystal": {"primitive_cell_Å": ["0.0000 0.0000 -2.9061", "3.8027 -6.5865 0.0000", "-7.6055 0.0000 0.0000"], "supercell_matrix": [[0, 2, 1], [0, 1, -1], [-4, -1, 0]], "nearest_image_Å": 13.2, "means_over_directions_in_r²SCAN": {"optical_permittivity": 4.02, "static_permittivity": 7.75, "mean_longitudinal_optical_phonon_meV": 130}, "masses_of_one_band_and_valley_in_HSE06": {"electron": {"density_of_states": 0.71, "harmonic_mean": 0.47}, "hole": {"density_of_states": 1.0, "harmonic_mean": 0.96}}}, "run_times": ["HSE06 relaxation and search for lower electronic states in our DFT code, 3 runs (168 atoms): 20 to 26 s each on one H200.", "HSE06 in our DFT code: both charges' relaxations, the points of both curves, and the searches for lower electronic states (168 atoms): 126 s on one H200.", "HSE06 relaxation of the perfect supercell, and band edges in the primitive cell, in our DFT code (168 atoms): 27 s on one H200.", "HSE06 electron–phonon couplings with the band edges in our DFT code (168 atoms): 85 s on one H200.", "DD-r²SCAN in our DFT code: both charges' relaxations, the points of both curves, and the searches for lower electronic states (168 atoms): 181 s on one H200.", "DD-r²SCAN relaxation of the perfect supercell, and band edges in the primitive cell, in our DFT code (168 atoms): 17 s on one H200.", "HISS in our DFT code: both charges' relaxations, the points of both curves, and the searches for lower electronic states (168 atoms): 194 s on one H200.", "HISS relaxation of the perfect supercell, and band edges in the primitive cell, in our DFT code (168 atoms): 37 s on one H200.", "r²SCAN in our DFT code: both charges' relaxations, the points of both curves, and the searches for lower electronic states (168 atoms): 449 s on 32 vCPUs (Intel Xeon).", "r²SCAN relaxation of the perfect supercell, and band edges in the primitive cell, in our DFT code (168 atoms): 12 s on 32 vCPUs (AMD EPYC)."]}